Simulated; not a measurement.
{"formula": "ZnMo2O7", "space_group": "P2_1", "property": "refractive index and optical absorption", "method": {"name": "r²SCAN by independent particles, moved to HSE06's gap, without excitons, local fields, phonons or spin–orbit coupling", "program": "dft", "known_error": "In our tests on 54 crystals with direct gaps over 1.2 eV, it missed the refractive index measured below the gap by 3% on average, while Abbe numbers were about a quarter too high, and absorption near the edge was often only half the measured."}, "notes": ["The onsets share the error of HSE06's gap. In our tests on 35 oxides of early transition metals to which it gave over 4 eV, HSE06's gap was always wider than the measured one, mostly an edge of absorption, by 1.0 eV on average.", "Coordinates of k are in the reciprocal axes of the conventional cell.", "The remaining notes are on the crystal's structure and ground state.", "In a wide-gap oxide of Ti, V, Nb, Ta, Mo or W, the gap in r²SCAN is typically 0 to 15% below the measured edge of absorption, by our tests."], "caution": "The crystal's structure or ground state is in some doubt; see the notes after the results.", "values": {"refractive_index_at_long_wavelengths": 2.01, "electronic_permittivity": 4.05, "refractive_index_at_589_nm": 2.07, "refractive_index_at_589_nm_by_polarisation": {"at 49° from c": 2.01, "along b": 2.09, "at 30° from a": 2.11}, "birefringence_at_long_wavelengths": 0.092, "birefringence_at_589_nm": 0.098, "abbe_number": 25, "onset_of_direct_absorption_at_1_per_μm_eV": 4.91, "onset_above_band_gap_eV": 0.08, "onset_of_direct_absorption_at_10_per_μm_eV": 5.03, "direct_absorption_at_589_nm_per_μm": 0, "efficiency_of_an_ideal_solar_cell_0.5_μm_thick_by_direct_absorption_percent": 0.0}, "structure": {"cell": {"a": 5.778, "b": 6.859, "c": 8.021, "beta": 109.59}, "sites": [["Zn", "2a", -0.1157, 0, 0.1164], ["Mo", "2a", 0.0175, 0.5234, 0.289], ["Mo", "2a", 0.5367, 0.4662, 0.714], ["O", "2a", 0.02, 0.4342, 0.0816], ["O", "2a", 0.1997, 0.0982, 0.2811], ["O", "2a", 0.1888, 0.8834, 0.6582], ["O", "2a", 0.1098, 0.2589, 0.7372], ["O", "2a", 0.304, 0.491, 0.4921], ["O", "2a", 0.3637, 0.7299, 0.2418], ["O", "2a", 0.4374, 0.5592, 0.8848]], "relaxed_in": "r²SCAN", "starting_structure": "a calculated one from the Materials Project"}, "ground_state": {"method": "r²SCAN", "program": "dft", "energy_above_hull_meV_per_atom": 70, "magnetic_order": "none"}, "notes_on_the_results": {"notes": ["Every transition is moved up by 1.08 eV, which makes the least direct gap 4.91 eV, as in HSE06. The band gap in HSE06 is 4.83 eV, and without phonons nothing is absorbed between the two.", "The transition across r²SCAN's least direct gap, at a point near k = (0.18, 0.12, 0.15), is weak: its Kane energy 2|p|²/m is 0.16 eV, as a mean over polarisations. The first transition at that point whose mean Kane energy is 1 eV or more lies 0.77 eV higher.", "The polarisations' onsets lie close together: their spread, from where one reaches 1 per μm to where all do, is 0.03 eV.", "Up to 12 eV, the mean ε₂, smoothed, has peaks of 7.1 at 6.2 eV and 5.1 at 8.5 eV.", "The remaining notes are on the crystal's structure and ground state.", "The crystal's relaxation moved far from the starting structure."]}, "run_times": {"this_property": ["HSE06 single point with band energies (20 atoms, 24 k-points, bands at 6 k-points): 45 s on 16 vCPUs (AMD EPYC).", "r²SCAN single point with independent-particle optics, 2 runs (20 atoms, 60 k-points): 55 s (1 k-point for the optics, 56 empty bands) and 15 min (83 empty bands) on 4 vCPUs (AMD EPYC).", "Together these used 76 vCPU-minutes."]}}